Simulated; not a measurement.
{"formula": "CaCo2Sn2", "space_group": "C2/m", "property": "relaxed structure and formation energy", "method": {"name": "r²SCAN", "program": "dft", "known_error": "On magnetic metals in our tests, it missed measured formation enthalpies by 0.08 eV per atom and volumes by 2% on average. Its competing phases and elements may have used any of our builds. Put on one zero, their energies agreed within 0.13 meV per atom in nine of ten, but about one magnetic run in fifty ended in another state."}, "notes": ["A learned potential took the relaxation's first steps, and DFT finished it. No distortion of lower symmetry was looked for, except any that an order of spins or orbitals brings, so the crystal may be unstable against one.", "The values with spin–orbit coupling rest on a further run, with no atom moved and the spins started along c. All the others leave it out.", "The hull is built from a list of measured and predicted phases of these elements, in the same method. Most of those were relaxed by a learned potential and then loosely by DFT, which in a few left the potential's cell as it was.", "In our tests the cohesive energies of 22 transition metals missed by 0.4 eV per atom on average, and a compound carries its elements' errors in proportion.", "The states at the Fermi level are averaged over about 0.1 eV.", "A label such as Co1 counts that element's sites, in the structure's order.", "The formation energy is relative to fcc Ca, ferromagnetic fcc Co (lower in r²SCAN than its usual form) and grey Sn.", "r²SCAN puts the magnetic metals Cr, Fe and Co too low in energy beside many of their compounds, so one that has been made can seem unstable, most of all where that element is among its competing phases. In our tests, the formation energies of CoSb, Co₂P, Zr₂Co, HfCo₂, FeGe, FeSi and Cr₃Si lay about 0.1 to 0.2 eV per atom above measured ones, but those of Pt's alloys with Cr or Fe (CrPt₃, FePt, FePt₃ and Fe₃Pt) lay about as far below. r²SCAN puts grey tin, the reference for Sn, about 0.1 eV per atom too far below white tin, the metal (against the real difference in Mehl et al., arXiv:2010.07168). So a metal's formation energy can be about 0.1 eV too high for each Sn atom, as our fit to measured intermetallics also finds, with a wide scatter. That changes its energy above the hull only where elemental Sn is a competing phase.", "r²SCAN can give a metal moments that are too large, or that the real one lacks, and can choose the wrong order."], "values": {"formation_energy_eV_per_atom": -0.11, "energy_above_hull_meV_per_atom": 219, "cohesive_energy_eV_per_atom": 3.72, "band_gap_eV": 0.0, "states_at_fermi_level_per_eV_per_atom": 0.49, "unenhanced_sommerfeld_coefficient_mJ_per_K2_per_mol_of_atoms": 1.15, "density_g_per_cm3": 6.41, "volume_Å3_per_atom": 20.5, "magnetic_order": "antiferromagnetic", "kind_of_order_is_decided_in_this_method": true, "net_moment_μB_per_formula_unit": 0.0, "formation_energy_with_spin_orbit_eV_per_atom": -0.11, "band_gap_with_spin_orbit_eV": 0.0, "states_at_fermi_level_with_spin_orbit_per_eV_per_atom": 0.49, "dimensions_of_bonding": 3, "is_polar": false, "nearest_neighbours_Å": {"Co–Sn": 2.55, "Ca–Co": 3.24}, "neighbours": {"Ca": "8 Co at 3.24 to 3.52 Å and 8 Sn at 3.36 to 3.51 Å [1 more Sn at 3.84 Å]", "Co1": "4 Sn (2 at 2.56 and 2 at 2.60 Å), 4 Co (1 at 2.81, 2 at 3.17 and 1 at 3.44 Å) and 4 Ca (2 at 3.24 and 2 at 3.50 Å)", "Co2": "5 Sn (1 at 2.55, 2 at 2.59 and 2 at 2.61 Å) and 4 Ca (1 at 3.31, 2 at 3.39 and 1 at 3.52 Å)", "Sn1": "4 Co (2 at 2.59 and 2 at 2.61 Å), 4 Sn (1 at 3.10, 1 at 3.14 and 2 at 3.15 Å) and 4 Ca (2 at 3.44 and 2 at 3.51 Å) [distorted cuboctahedron]", "Sn2": "5 Co (1 at 2.55, 2 at 2.56 and 2 at 2.60 Å) and 4 Ca (2 at 3.36, 1 at 3.37 and 1 at 3.40 Å) [1 more Ca at 3.84 Å]"}, "lowest_mixture_of_other_formulas": [{"formula": "CaSn2", "space_group": "R-3m", "share_of_atoms": 0.6, "formation_energy_eV_per_atom": -0.548, "structure_is_by_analogy": true}, {"formula": "Co", "share_of_atoms": 0.4}], "energy_above_that_mixture_meV_per_atom": 219}, "structure": {"cell": {"a": 6.305, "b": 6.246, "c": 10.419, "beta": 92.25}, "sites": [["Ca", "4i", 0.2474, 0, 0.2431], ["Co", "4g", 0, 0.2246, 0], ["Co", "4i", 0.2625, 0, 0.6299], ["Sn", "4h", 0, 0.2483, 0.5], ["Sn", "4i", 0.2626, 0, 0.8749]], "relaxed_in": "r²SCAN", "before_relaxation": {"source": "a calculated one from the Alexandria database", "space_group": "P4/nmm", "origin_choice": 2, "cell": {"a": 4.392, "c": 10.279}, "sites": [["Ca", "2c", 0.25, 0.25, 0.2399], ["Co", "2a", 0.75, 0.25, 0], ["Co", "2c", 0.25, 0.25, 0.63], ["Sn", "2b", 0.75, 0.25, 0.5], ["Sn", "2c", 0.25, 0.25, 0.8744]]}}, "notes_on_the_results": {"notes": ["The crystal's relaxation began in space group P4/nmm with 10 atoms in the primitive cell, and didn't keep that symmetry.", "Another structure of this formula, one built by analogy with a form of CaCo₂Ge₂, in space group I4/mmm, lies 31 meV per atom below the crystal. That structure has a formation energy of −0.141 eV per atom and 20.8 Å³ per atom, and is listed with 5 atoms in its primitive cell. On its own mesh of k-points, that structure's gap is zero in r²SCAN."]}, "run_times": {"relaxation_and_ground_state": ["The learned potential PET-OMat, first guess at the structure, which DFT may not use (10 atoms): 9 s on 4 vCPUs (AMD EPYC).", "r²SCAN single point (10 atoms, 64 k-points, spin-polarised): 3.2 min on 4 vCPUs (Intel Xeon).", "r²SCAN relaxation, 3 runs (spin-polarised): from 17 s (10 atoms, 196 k-points, 5 steps) to 96 s (20 atoms, 100 k-points, 10 steps) on 16 vCPUs (Intel Xeon), summing to 3.4 min.", "r²SCAN single point, 6 runs (10 atoms): from 17 s (256 k-points, light settings) to 72 s (256 k-points, spin-polarised, light settings) on 4 vCPUs, summing to 4.2 min.", "r²SCAN single point, 13 runs (20 atoms, spin-polarised): from 11 s (128 k-points, light settings) to 75 s (216 k-points) on 16 vCPUs, summing to 8.9 min.", "r²SCAN single point with band energies (20 atoms, 216 k-points, bands at 154 k-points, spin-polarised): 2.2 min on 16 vCPUs (Intel Xeon).", "r²SCAN single point with density of states (20 atoms, 75 k-points, 600-point k-mesh for the density of states, spin-polarised): 40 s on 16 vCPUs (AMD EPYC).", "r²SCAN+SOC single point with density of states (20 atoms, 75 k-points, 600-point k-mesh for the density of states): 4.8 min on 16 vCPUs (Intel Xeon).", "Together these used 5.9 vCPU-hours."]}}